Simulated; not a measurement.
{"material": "amorphous Al₀.₅Y₀.₅O₀.₉₁N₀.₃₉ on GaN", "family": "amorphous insulators on GaN and silicon carbide", "design": {"channel": "GaN", "host": "Al", "guest": "Y", "share": 0.5, "nitrogen": 0.3}, "what": "one periodic stack of amorphous Al₀.₅Y₀.₅O₀.₉₁N₀.₃₉ and GaN(0001), with two interfaces", "formula": "Al26Ga120Y26H18N142O54", "method": "Quenched from the melt with the learned potential PET-MAD, and partly relaxed in r²SCAN with the channel's inner planes held. The barriers use this stack's line-up, HSE06 edges for the channel, and dielectric-dependent PBE0 edges for the vibrating glass. The channel is two mirrored halves, whose backs are capped with hydrogen and face each other across a gap.", "check_against_measurements": {"summary": "Barriers for holes were compared with 18 photoemission values from three groups, mostly of simple oxides on GaN. A change of insulator within one group's values was 0.63 eV off, against 1.03 eV for predicting no change, but among the metal oxides alone it was hardly better than predicting no change. Barriers for electrons failed the same check (1.6 eV off, no better than no change), and oxynitrides, the interface's own dipole and the other properties are unchecked.", "properties": {"barrier for holes": {"bar": "missed, with an error in a change of 0.63 eV, where 0.5 was allowed and predicting no change gives 1.03", "least_change_taken_as_resolved": "0.65 eV"}}, "failed": {"barrier for electrons": "an error in a change of 1.63 eV, against a bar of 0.50 and 1.60 for predicting no change"}}, "known_limit": "Against 12 measured cases on GaN and SiC, ten of this method's conduction edges were within about 0.8 eV, as often high as low. MgO's was about 3 eV too low, and that of an oxide of Al and Ti 1.5 eV too high. So a change in the barrier for electrons between insulators was no better than predicting none.", "caveats": ["By our own rule, a cell is partly crystallised if its cations' strongest Bragg peak is over half a perfect crystal's. Glassy ones have 0.15 to 0.4 of it, and some lie between.", "The hybrid's gaps of these glasses can miss those of real films by about 2 eV either way. Silica's is 9.9 eV against a measured 8.9 (Afanas'ev and Stesmans, 2000), and MgO's barriers on GaN are 2.3 eV for holes and 0.1 for electrons, against a measured 1.2 and 2.8 (Supardan and colleagues, 2019)."], "against_photoemission": "This very pair wasn't compared. In the check's Al₂O₃ on GaN, the insulator's conduction edge over the channel's valence edge is 0.13 eV above the median of 3 series of measurements (whose values span 0.8 eV), and the barrier for holes is within 0.1 eV of the median of 2 series of measurements (whose values span 0.8 eV). In the check's Al₀.₆₄Ti₀.₃₆O₁.₆₈ on GaN, the insulator's conduction edge over the channel's valence edge is 1.55 eV above one group's measured value, and the barrier for holes is 0.66 eV above one group's measured value. Nitrogen moves the valence edge, and this design may miss by another amount.", "quench_ps": 13.8, "partly_crystallised": false, "strongest_bragg_peak_of_the_cations": 0.152, "barriers_ev": {"electrons": 1.504, "holes": -0.095}, "r2scan_gap_at_one_k_point_ev": 0.972, "largest_force_left_ev_angstrom": 0.053, "structure_from_learned_potential": {"lattice_angstrom": [[9.567, 5.524, 0.0], [-9.567, 5.524, 0.0], [0.0, 0.0, 46.966]], "sites_fractional": [["Ga", 0.9981, 0.4986, 0.5981], ["Ga", 0.175, 0.8352, 0.5956], ["Ga", 0.0044, 0.0007, 0.5911], ["Ga", 0.1651, 0.3349, 0.5977], ["Ga", 0.331, 0.6693, 0.5983], ["Ga", 0.3575, 0.1713, 0.5977], ["Ga", 0.494, 0.4984, 0.5946], ["Ga", 0.665, 0.8277, 0.5969], ["Ga", 0.5036, 0.001, 0.6003], ["Ga", 0.6426, 0.3223, 0.5981], ["Ga", 0.8277, 0.6569, 0.5949], ["Ga", 0.8335, 0.1661, 0.6023], ["N", 0.163, 0.6639, 0.5831], ["N", 0.3406, 0.0007, 0.5826], ["N", 0.176, 0.1677, 0.5858], ["N", 0.3284, 0.5024, 0.5837], ["N", 0.5009, 0.8333, 0.5844], ["N", 0.4974, 0.3408, 0.5794], ["N", 0.6659, 0.6646, 0.5822], ["N", 0.835, 0.0003, 0.5853], ["N", 0.6696, 0.1656, 0.5857], ["N", 0.8257, 0.488, 0.5843], ["N", 0.0002, 0.8296, 0.5849], ["N", 0.9955, 0.3296, 0.5849], ["Ga", 0.1664, 0.6654, 0.5419], ["Ga", 0.3358, 0.001, 0.5418], ["Ga", 0.171, 0.1694, 0.5422], ["Ga", 0.3327, 0.5008, 0.5421], ["Ga", 0.4992, 0.8334, 0.5427], ["Ga", 0.5005, 0.3343, 0.5399], ["Ga", 0.6659, 0.6659, 0.5413], ["Ga", 0.8315, 0.0007, 0.5421], ["Ga", 0.6671, 0.1663, 0.5434], ["Ga", 0.8319, 0.4967, 0.5424], ["Ga", 0.0003, 0.8316, 0.5414], ["Ga", 0.9983, 0.3323, 0.5429], ["N", 0.0, 0.5, 0.5285], ["N", 0.1667, 0.8333, 0.5285], ["N", 0.0, 0.0, 0.5285], ["N", 0.1667, 0.3333, 0.5285], ["N", 0.3333, 0.6667, 0.5285], ["N", 0.3333, 0.1667, 0.5285], ["N", 0.5, 0.5, 0.5285], ["N", 0.6667, 0.8333, 0.5285], ["N", 0.5, 0.0, 0.5285], ["N", 0.6667, 0.3333, 0.5285], ["N", 0.8333, 0.6667, 0.5285], ["N", 0.8333, 0.1667, 0.5285], ["Ga", 0.0, 0.5, 0.4868], ["Ga", 0.1667, 0.8333, 0.4868], ["Ga", 0.0, 0.0, 0.4868], ["Ga", 0.1667, 0.3333, 0.4868], ["Ga", 0.3333, 0.6667, 0.4868], ["Ga", 0.3333, 0.1667, 0.4868], ["Ga", 0.5, 0.5, 0.4868], ["Ga", 0.6667, 0.8333, 0.4868], ["Ga", 0.5, 0.0, 0.4868], ["Ga", 0.6667, 0.3333, 0.4868], ["Ga", 0.8333, 0.6667, 0.4868], ["Ga", 0.8333, 0.1667, 0.4868], ["N", 0.1667, 0.6667, 0.4732], ["N", 0.3333, 1.0, 0.4732], ["N", 0.1667, 0.1667, 0.4732], ["N", 0.3333, 0.5, 0.4732], ["N", 0.5, 0.8333, 0.4732], ["N", 0.5, 0.3333, 0.4732], ["N", 0.6667, 0.6667, 0.4732], ["N", 0.8333, 1.0, 0.4732], ["N", 0.6667, 0.1667, 0.4732], ["N", 0.8333, 0.5, 0.4732], ["N", 0.0, 0.8333, 0.4732], ["N", 1.0, 0.3333, 0.4732], ["Ga", 0.1667, 0.6667, 0.4315], ["Ga", 0.3333, 1.0, 0.4315], ["Ga", 0.1667, 0.1667, 0.4315], ["Ga", 0.3333, 0.5, 0.4315], ["Ga", 0.5, 0.8333, 0.4315], ["Ga", 0.5, 0.3333, 0.4315], ["Ga", 0.6667, 0.6667, 0.4315], ["Ga", 0.8333, 1.0, 0.4315], ["Ga", 0.6667, 0.1667, 0.4315], ["Ga", 0.8333, 0.5, 0.4315], ["Ga", 0.0, 0.8333, 0.4315], ["Ga", 1.0, 0.3333, 0.4315], ["N", 0.0, 0.5, 0.4179], ["N", 0.1667, 0.8333, 0.4179], ["N", 0.0, 0.0, 0.4179], ["N", 0.1667, 0.3333, 0.4179], ["N", 0.3333, 0.6667, 0.4179], ["N", 0.3333, 0.1667, 0.4179], ["N", 0.5, 0.5, 0.4179], ["N", 0.6667, 0.8333, 0.4179], ["N", 0.5, 0.0, 0.4179], ["N", 0.6667, 0.3333, 0.4179], ["N", 0.8333, 0.6667, 0.4179], ["N", 0.8333, 0.1667, 0.4179], ["Ga", 0.0, 0.5, 0.3762], ["Ga", 0.1667, 0.8333, 0.3762], ["Ga", 0.0, 0.0, 0.3762], ["Ga", 0.1667, 0.3333, 0.3762], ["Ga", 0.3333, 0.6667, 0.3762], ["Ga", 0.3333, 0.1667, 0.3762], ["Ga", 0.5, 0.5, 0.3762], ["Ga", 0.6667, 0.8333, 0.3762], ["Ga", 0.5, 0.0, 0.3762], ["Ga", 0.6667, 0.3333, 0.3762], ["Ga", 0.8333, 0.6667, 0.3762], ["Ga", 0.8333, 0.1667, 0.3762], ["N", 0.1667, 0.6667, 0.3626], ["N", 0.3333, 1.0, 0.3626], ["N", 0.1667, 0.1667, 0.3626], ["N", 0.3333, 0.5, 0.3626], ["N", 0.5, 0.8333, 0.3626], ["N", 0.5, 0.3333, 0.3626], ["N", 0.6667, 0.6667, 0.3626], ["N", 0.8333, 1.0, 0.3626], ["N", 0.6667, 0.1667, 0.3626], ["N", 0.8333, 0.5, 0.3626], ["N", 0.0, 0.8333, 0.3626], ["N", 1.0, 0.3333, 0.3626], ["H", 0.3333, 1.0, 0.3409], ["H", 0.1667, 0.1667, 0.3409], ["H", 0.3333, 0.5, 0.3409], ["H", 0.5, 0.8333, 0.3409], ["H", 0.6667, 0.6667, 0.3409], ["H", 0.6667, 0.1667, 0.3409], ["H", 0.8333, 0.5, 0.3409], ["H", 0.0, 0.8333, 0.3409], ["H", 1.0, 0.3333, 0.3409], ["Ga", 0.999, 0.5046, 0.9964], ["Ga", 0.1741, 0.8337, 0.0018], ["Ga", 0.0, 0.9969, 0.9983], ["Ga", 0.1683, 0.3396, 0.9993], ["Ga", 0.3398, 0.6684, 0.002], ["Ga", 0.328, 0.1709, 0.9998], ["Ga", 0.5, 0.5036, 0.0012], ["Ga", 0.6682, 0.842, 0.9989], ["Ga", 0.5046, 0.0092, 0.001], ["Ga", 0.6682, 0.3363, 0.9958], ["Ga", 0.8267, 0.6636, 0.0017], ["Ga", 0.8373, 0.1734, 0.0012], ["N", 0.167, 0.6647, 0.0141], ["N", 0.3341, 0.0075, 0.0136], ["N", 0.1616, 0.1673, 0.0127], ["N", 0.3348, 0.4992, 0.015], ["N", 0.5056, 0.8433, 0.0147], ["N", 0.5004, 0.3338, 0.012], ["N", 0.6643, 0.6726, 0.0136], ["N", 0.8384, 0.0042, 0.0128], ["N", 0.6695, 0.1745, 0.0133], ["N", 0.8308, 0.4987, 0.0132], ["N", 0.0012, 0.8316, 0.0123], ["N", 0.0039, 0.3413, 0.0131], ["Ga", 0.1658, 0.6651, 0.0553], ["Ga", 0.3339, 0.0013, 0.0555], ["Ga", 0.1656, 0.1667, 0.0549], ["Ga", 0.3332, 0.4995, 0.056], ["Ga", 0.5014, 0.8348, 0.0557], ["Ga", 0.501, 0.3332, 0.0545], ["Ga", 0.6661, 0.6678, 0.0554], ["Ga", 0.834, 0.0004, 0.0549], ["Ga", 0.6672, 0.1686, 0.055], ["Ga", 0.8333, 0.4986, 0.0546], ["Ga", 0.0003, 0.8333, 0.055], ["Ga", 0.0014, 0.3356, 0.0548], ["N", 0.0, 0.5, 0.0689], ["N", 0.1667, 0.8333, 0.0689], ["N", 0.0, 0.0, 0.0689], ["N", 0.1667, 0.3333, 0.0689], ["N", 0.3333, 0.6667, 0.0689], ["N", 0.3333, 0.1667, 0.0689], ["N", 0.5, 0.5, 0.0689], ["N", 0.6667, 0.8333, 0.0689], ["N", 0.5, 0.0, 0.0689], ["N", 0.6667, 0.3333, 0.0689], ["N", 0.8333, 0.6667, 0.0689], ["N", 0.8333, 0.1667, 0.0689], ["Ga", 0.0, 0.5, 0.1106], ["Ga", 0.1667, 0.8333, 0.1106], ["Ga", 0.0, 0.0, 0.1106], ["Ga", 0.1667, 0.3333, 0.1106], ["Ga", 0.3333, 0.6667, 0.1106], ["Ga", 0.3333, 0.1667, 0.1106], ["Ga", 0.5, 0.5, 0.1106], ["Ga", 0.6667, 0.8333, 0.1106], ["Ga", 0.5, 0.0, 0.1106], ["Ga", 0.6667, 0.3333, 0.1106], ["Ga", 0.8333, 0.6667, 0.1106], ["Ga", 0.8333, 0.1667, 0.1106], ["N", 0.1667, 0.6667, 0.1242], ["N", 0.3333, 1.0, 0.1242], ["N", 0.1667, 0.1667, 0.1242], ["N", 0.3333, 0.5, 0.1242], ["N", 0.5, 0.8333, 0.1242], ["N", 0.5, 0.3333, 0.1242], ["N", 0.6667, 0.6667, 0.1242], ["N", 0.8333, 1.0, 0.1242], ["N", 0.6667, 0.1667, 0.1242], ["N", 0.8333, 0.5, 0.1242], ["N", 0.0, 0.8333, 0.1242], ["N", 1.0, 0.3333, 0.1242], ["Ga", 0.1667, 0.6667, 0.1659], ["Ga", 0.3333, 1.0, 0.1659], ["Ga", 0.1667, 0.1667, 0.1659], ["Ga", 0.3333, 0.5, 0.1659], ["Ga", 0.5, 0.8333, 0.1659], ["Ga", 0.5, 0.3333, 0.1659], ["Ga", 0.6667, 0.6667, 0.1659], ["Ga", 0.8333, 1.0, 0.1659], ["Ga", 0.6667, 0.1667, 0.1659], ["Ga", 0.8333, 0.5, 0.1659], ["Ga", 0.0, 0.8333, 0.1659], ["Ga", 1.0, 0.3333, 0.1659], ["N", 0.0, 0.5, 0.1795], ["N", 0.1667, 0.8333, 0.1795], ["N", 0.0, 0.0, 0.1795], ["N", 0.1667, 0.3333, 0.1795], ["N", 0.3333, 0.6667, 0.1795], ["N", 0.3333, 0.1667, 0.1795], ["N", 0.5, 0.5, 0.1795], ["N", 0.6667, 0.8333, 0.1795], ["N", 0.5, 0.0, 0.1795], ["N", 0.6667, 0.3333, 0.1795], ["N", 0.8333, 0.6667, 0.1795], ["N", 0.8333, 0.1667, 0.1795], ["Ga", 0.0, 0.5, 0.2212], ["Ga", 0.1667, 0.8333, 0.2212], ["Ga", 0.0, 0.0, 0.2212], ["Ga", 0.1667, 0.3333, 0.2212], ["Ga", 0.3333, 0.6667, 0.2212], ["Ga", 0.3333, 0.1667, 0.2212], ["Ga", 0.5, 0.5, 0.2212], ["Ga", 0.6667, 0.8333, 0.2212], ["Ga", 0.5, 0.0, 0.2212], ["Ga", 0.6667, 0.3333, 0.2212], ["Ga", 0.8333, 0.6667, 0.2212], ["Ga", 0.8333, 0.1667, 0.2212], ["N", 0.1667, 0.6667, 0.2348], ["N", 0.3333, 1.0, 0.2348], ["N", 0.1667, 0.1667, 0.2348], ["N", 0.3333, 0.5, 0.2348], ["N", 0.5, 0.8333, 0.2348], ["N", 0.5, 0.3333, 0.2348], ["N", 0.6667, 0.6667, 0.2348], ["N", 0.8333, 1.0, 0.2348], ["N", 0.6667, 0.1667, 0.2348], ["N", 0.8333, 0.5, 0.2348], ["N", 0.0, 0.8333, 0.2348], ["N", 1.0, 0.3333, 0.2348], ["H", 0.3333, 1.0, 0.2565], ["H", 0.1667, 0.1667, 0.2565], ["H", 0.3333, 0.5, 0.2565], ["H", 0.5, 0.8333, 0.2565], ["H", 0.6667, 0.6667, 0.2565], ["H", 0.6667, 0.1667, 0.2565], ["H", 0.8333, 0.5, 0.2565], ["H", 0.0, 0.8333, 0.2565], ["H", 1.0, 0.3333, 0.2565], ["O", 0.6188, 0.9058, 0.7753], ["O", 0.3173, 0.6856, 0.6374], ["O", 0.4901, 0.4953, 0.6345], ["O", 0.5202, 0.9795, 0.6399], ["Al", 0.8998, 0.5694, 0.6567], ["O", 0.4845, 0.0113, 0.9612], ["N", 0.485, 0.3102, 0.7995], ["O", 0.8541, 0.2668, 0.7727], ["Al", 0.3252, 0.3284, 0.7935], ["O", 0.504, 0.2938, 0.6906], ["N", 0.7509, 0.8765, 0.8875], ["O", 0.9768, 0.1461, 0.7165], ["O", 0.5067, 0.4962, 0.9602], ["Y", 0.944, 0.6934, 0.8008], ["Al", 0.3624, 0.8391, 0.952], ["Y", 0.6387, 0.0988, 0.7974], ["Y", 0.8627, 0.4306, 0.7318], ["Al", 0.6482, 0.6297, 0.6477], ["Al", 0.6104, 0.8, 0.8581], ["Al", 0.8349, 0.3312, 0.9433], ["Y", 0.4399, 0.9404, 0.7196], ["N", 0.3043, 0.1332, 0.8485], ["Al", 0.8663, 0.7753, 0.6863], ["Y", 0.0224, 0.167, 0.6675], ["Y", 0.4879, 0.2614, 0.751], ["O", 0.5805, 0.1216, 0.7523], ["O", 0.2351, 0.3648, 0.6865], ["N", 0.7342, 0.903, 0.8282], ["Y", 0.6131, 0.5383, 0.821], ["N", 0.4996, 0.5966, 0.8589], ["Y", 0.7626, 0.0898, 0.7408], ["Y", 0.6709, 0.668, 0.7376], ["N", 0.1405, 0.2031, 0.8024], ["Al", 0.3589, 0.849, 0.6569], ["O", 0.8817, 0.9391, 0.6768], ["Y", 0.187, 0.5392, 0.936], ["O", 0.6258, 0.2017, 0.8372], ["O", 0.368, 0.7866, 0.9164], ["O", 0.8405, 0.1909, 0.9622], ["Al", 0.3451, 0.3717, 0.9415], ["O", 0.8313, 0.2394, 0.9097], ["O", 0.8278, 0.1468, 0.6424], ["Al", 0.4512, 0.1699, 0.8264], ["O", 0.1765, 0.4227, 0.8447], ["O", 0.3011, 0.1895, 0.9579], ["Al", 0.6644, 0.5066, 0.9433], ["O", 0.2811, 0.0266, 0.7469], ["N", 0.817, 0.6398, 0.8453], ["N", 0.1137, 0.9201, 0.7963], ["O", 0.6663, 0.7885, 0.6351], ["O", 0.0008, 0.7538, 0.6707], ["O", 0.1542, 0.3385, 0.6364], ["O", 0.3979, 0.5084, 0.8042], ["Y", 0.414, 0.704, 0.7783], ["Y", 0.1055, 0.0715, 0.7632], ["N", 0.6697, 0.3421, 0.953], ["Al", 0.4799, 0.4835, 0.8918], ["O", 0.692, 0.8687, 0.9594], ["O", 0.9506, 0.7205, 0.8978], ["O", 0.8014, 0.6491, 0.9623], ["Al", 0.1499, 0.0685, 0.8246], ["Al", 0.1427, 0.6075, 0.7518], ["O", 0.1797, 0.495, 0.7717], ["N", 0.1105, 0.54, 0.7143], ["N", 0.6765, 0.4624, 0.7363], ["O", 0.4511, 0.6045, 0.7419], ["Al", 0.1643, 0.9252, 0.6615], ["Y", 0.0288, 0.6276, 0.8645], ["O", 0.0099, 0.5504, 0.8198], ["Y", 0.1804, 0.521, 0.6661], ["Al", 0.8728, 0.9839, 0.8562], ["O", 0.4433, 0.802, 0.6852], ["Al", 0.3437, 0.5529, 0.837], ["N", 0.371, 0.6874, 0.9634], ["Al", 0.7906, 0.6935, 0.8824], ["Al", 0.1964, 0.9918, 0.8731], ["O", 0.0704, 0.1653, 0.9153], ["Al", 0.274, 0.9285, 0.779], ["Y", 0.0376, 0.3663, 0.8057], ["O", 0.8775, 0.9876, 0.7638], ["O", 0.2228, 0.8659, 0.6332], ["Y", 0.3641, 0.2958, 0.6589], ["N", 0.2366, 0.8445, 0.8644], ["O", 0.656, 0.0911, 0.6983], ["O", 0.3424, 0.7011, 0.823], ["O", 0.208, 0.0037, 0.9113], ["N", 0.2836, 0.9186, 0.6871], ["N", 0.9845, 0.5071, 0.9553], ["N", 0.6836, 0.6309, 0.6856], ["Al", 0.1478, 0.0853, 0.9347], ["O", 0.0793, 0.5065, 0.8941], ["O", 0.0086, 0.5238, 0.6377], ["Y", 0.851, 0.0416, 0.9328], ["O", 0.9024, 0.1622, 0.8557], ["Y", 0.6933, 0.1269, 0.8726], ["O", 0.9879, 0.6171, 0.7578], ["O", 0.0054, 0.9758, 0.9574], ["O", 0.4181, 0.32, 0.9112], ["O", 0.5036, 0.0651, 0.8974], ["Y", 0.0683, 0.3117, 0.8828], ["Y", 0.6359, 0.2113, 0.6634], ["N", 0.7988, 0.4308, 0.682], ["N", 0.9323, 0.8277, 0.7232], ["Y", 0.5418, 0.7103, 0.9318], ["O", 0.3505, 0.4991, 0.9139], ["O", 0.0345, 0.9835, 0.8555], ["N", 0.4963, 0.2286, 0.6292], ["O", 0.3007, 0.294, 0.7548], ["O", 0.7282, 0.7037, 0.7855], ["O", 0.1623, 0.082, 0.6558], ["Y", 0.2497, 0.431, 0.7301], ["Al", 0.7558, 0.879, 0.7908], ["Y", 0.9991, 0.7342, 0.941], ["Y", 0.4678, 0.1666, 0.9316], ["Al", 0.8878, 0.9608, 0.7178], ["Al", 0.3869, 0.8912, 0.8879], ["O", 0.2008, 0.3673, 0.9601], ["O", 0.5052, 0.8879, 0.8609], ["Y", 0.6585, 0.9165, 0.6709], ["Y", 0.1144, 0.8001, 0.7208], ["Al", 0.6595, 0.4574, 0.6973], ["N", 0.4104, 0.9923, 0.8072], ["Al", 0.3566, 0.8581, 0.8348], ["N", 0.6517, 0.5841, 0.9091], ["N", 0.2837, 0.7892, 0.7563], ["O", 0.2018, 0.8302, 0.9618], ["O", 0.7039, 0.887, 0.7184], ["O", 0.7946, 0.6151, 0.6337]]}, "structure_after_r2scan": {"lattice_angstrom": [[9.567, 5.524, 0.0], [-9.567, 5.524, 0.0], [0.0, 0.0, 46.966]], "sites_fractional": [["Ga", 0.9964, 0.4968, 0.5984], ["Ga", 0.173, 0.8321, 0.596], ["Ga", 0.0039, 0.9988, 0.5921], ["Ga", 0.1633, 0.3325, 0.5981], ["Ga", 0.3295, 0.6668, 0.599], ["Ga", 0.3546, 0.1682, 0.5971], ["Ga", 0.4927, 0.4967, 0.5948], ["Ga", 0.6635, 0.8261, 0.5976], ["Ga", 0.5011, 0.9989, 0.6009], ["Ga", 0.6402, 0.3194, 0.5986], ["Ga", 0.8255, 0.6551, 0.5953], ["Ga", 0.8326, 0.1629, 0.6027], ["N", 0.1621, 0.6616, 0.5833], ["N", 0.3383, 0.9972, 0.5826], ["N", 0.1747, 0.166, 0.5855], ["N", 0.3269, 0.5004, 0.5838], ["N", 0.4993, 0.8314, 0.5848], ["N", 0.4968, 0.3395, 0.5794], ["N", 0.6642, 0.6633, 0.5824], ["N", 0.834, 0.9977, 0.5853], ["N", 0.6681, 0.1632, 0.586], ["N", 0.8243, 0.4867, 0.5845], ["N", 0.9987, 0.8275, 0.5849], ["N", 0.9943, 0.3278, 0.5852], ["Ga", 0.1663, 0.6652, 0.5422], ["Ga", 0.3354, 0.0003, 0.5419], ["Ga", 0.1705, 0.1691, 0.5424], ["Ga", 0.3324, 0.5008, 0.5424], ["Ga", 0.499, 0.8334, 0.5431], ["Ga", 0.5007, 0.3345, 0.54], ["Ga", 0.6658, 0.6661, 0.5415], ["Ga", 0.8315, 0.0004, 0.5425], ["Ga", 0.6669, 0.1659, 0.5438], ["Ga", 0.8316, 0.4963, 0.5427], ["Ga", 0.0001, 0.8314, 0.5417], ["Ga", 0.9982, 0.3323, 0.5433], ["N", 0.0, 0.5, 0.5285], ["N", 0.1667, 0.8333, 0.5285], ["N", 0.0, 0.0, 0.5285], ["N", 0.1667, 0.3333, 0.5285], ["N", 0.3333, 0.6667, 0.5285], ["N", 0.3333, 0.1667, 0.5285], ["N", 0.5, 0.5, 0.5285], ["N", 0.6667, 0.8333, 0.5285], ["N", 0.5, 0.0, 0.5285], ["N", 0.6667, 0.3333, 0.5285], ["N", 0.8333, 0.6667, 0.5285], ["N", 0.8333, 0.1667, 0.5285], ["Ga", 0.0, 0.5, 0.4868], ["Ga", 0.1667, 0.8333, 0.4868], ["Ga", 0.0, 0.0, 0.4868], ["Ga", 0.1667, 0.3333, 0.4868], ["Ga", 0.3333, 0.6667, 0.4868], ["Ga", 0.3333, 0.1667, 0.4868], ["Ga", 0.5, 0.5, 0.4868], ["Ga", 0.6667, 0.8333, 0.4868], ["Ga", 0.5, 0.0, 0.4868], ["Ga", 0.6667, 0.3333, 0.4868], ["Ga", 0.8333, 0.6667, 0.4868], ["Ga", 0.8333, 0.1667, 0.4868], ["N", 0.1667, 0.6667, 0.4732], ["N", 0.3333, 1.0, 0.4732], ["N", 0.1667, 0.1667, 0.4732], ["N", 0.3333, 0.5, 0.4732], ["N", 0.5, 0.8333, 0.4732], ["N", 0.5, 0.3333, 0.4732], ["N", 0.6667, 0.6667, 0.4732], ["N", 0.8333, 1.0, 0.4732], ["N", 0.6667, 0.1667, 0.4732], ["N", 0.8333, 0.5, 0.4732], ["N", 0.0, 0.8333, 0.4732], ["N", 1.0, 0.3333, 0.4732], ["Ga", 0.1667, 0.6667, 0.4315], ["Ga", 0.3333, 1.0, 0.4315], ["Ga", 0.1667, 0.1667, 0.4315], ["Ga", 0.3333, 0.5, 0.4315], ["Ga", 0.5, 0.8333, 0.4315], ["Ga", 0.5, 0.3333, 0.4315], ["Ga", 0.6667, 0.6667, 0.4315], ["Ga", 0.8333, 1.0, 0.4315], ["Ga", 0.6667, 0.1667, 0.4315], ["Ga", 0.8333, 0.5, 0.4315], ["Ga", 0.0, 0.8333, 0.4315], ["Ga", 1.0, 0.3333, 0.4315], ["N", 0.0, 0.5, 0.4179], ["N", 0.1667, 0.8333, 0.4179], ["N", 0.0, 0.0, 0.4179], ["N", 0.1667, 0.3333, 0.4179], ["N", 0.3333, 0.6667, 0.4179], ["N", 0.3333, 0.1667, 0.4179], ["N", 0.5, 0.5, 0.4179], ["N", 0.6667, 0.8333, 0.4179], ["N", 0.5, 0.0, 0.4179], ["N", 0.6667, 0.3333, 0.4179], ["N", 0.8333, 0.6667, 0.4179], ["N", 0.8333, 0.1667, 0.4179], ["Ga", 0.0, 0.5, 0.3762], ["Ga", 0.1667, 0.8333, 0.3762], ["Ga", 0.0, 0.0, 0.3762], ["Ga", 0.1667, 0.3333, 0.3762], ["Ga", 0.3333, 0.6667, 0.3762], ["Ga", 0.3333, 0.1667, 0.3762], ["Ga", 0.5, 0.5, 0.3762], ["Ga", 0.6667, 0.8333, 0.3762], ["Ga", 0.5, 0.0, 0.3762], ["Ga", 0.6667, 0.3333, 0.3762], ["Ga", 0.8333, 0.6667, 0.3762], ["Ga", 0.8333, 0.1667, 0.3762], ["N", 0.1667, 0.6667, 0.3626], ["N", 0.3333, 1.0, 0.3626], ["N", 0.1667, 0.1667, 0.3626], ["N", 0.3333, 0.5, 0.3626], ["N", 0.5, 0.8333, 0.3626], ["N", 0.5, 0.3333, 0.3626], ["N", 0.6667, 0.6667, 0.3626], ["N", 0.8333, 1.0, 0.3626], ["N", 0.6667, 0.1667, 0.3626], ["N", 0.8333, 0.5, 0.3626], ["N", 0.0, 0.8333, 0.3626], ["N", 1.0, 0.3333, 0.3626], ["H", 0.3333, 1.0, 0.3409], ["H", 0.1667, 0.1667, 0.3409], ["H", 0.3333, 0.5, 0.3409], ["H", 0.5, 0.8333, 0.3409], ["H", 0.6667, 0.6667, 0.3409], ["H", 0.6667, 0.1667, 0.3409], ["H", 0.8333, 0.5, 0.3409], ["H", 0.0, 0.8333, 0.3409], ["H", 1.0, 0.3333, 0.3409], ["Ga", 0.9998, 0.5046, 0.9965], ["Ga", 0.1733, 0.8326, 0.0018], ["Ga", 0.9996, 0.9969, 0.9989], ["Ga", 0.1687, 0.3397, 0.9998], ["Ga", 0.3415, 0.6692, 0.0018], ["Ga", 0.3274, 0.1695, 0.9999], ["Ga", 0.5007, 0.5032, 0.0012], ["Ga", 0.6679, 0.8409, 0.9988], ["Ga", 0.5046, 0.0087, 0.0013], ["Ga", 0.6692, 0.337, 0.9962], ["Ga", 0.8288, 0.6646, 0.0011], ["Ga", 0.8373, 0.1733, 0.0016], ["N", 0.1683, 0.665, 0.0142], ["N", 0.3337, 0.0066, 0.0138], ["N", 0.1622, 0.1672, 0.0129], ["N", 0.3362, 0.4997, 0.0151], ["N", 0.5071, 0.844, 0.0149], ["N", 0.5, 0.3327, 0.0122], ["N", 0.6656, 0.6722, 0.0135], ["N", 0.8378, 0.0036, 0.0131], ["N", 0.6693, 0.1744, 0.0136], ["N", 0.8314, 0.4997, 0.0134], ["N", 0.0018, 0.8318, 0.0127], ["N", 0.0045, 0.3408, 0.0136], ["Ga", 0.1658, 0.6649, 0.0552], ["Ga", 0.3336, 0.0011, 0.0555], ["Ga", 0.1657, 0.1669, 0.0549], ["Ga", 0.3335, 0.4997, 0.0559], ["Ga", 0.5015, 0.8349, 0.0556], ["Ga", 0.501, 0.333, 0.0545], ["Ga", 0.6663, 0.6678, 0.0552], ["Ga", 0.8338, 0.0002, 0.0549], ["Ga", 0.6669, 0.1684, 0.0551], ["Ga", 0.8333, 0.4989, 0.0546], ["Ga", 0.0001, 0.833, 0.055], ["Ga", 0.0014, 0.3356, 0.0548], ["N", 0.0, 0.5, 0.0689], ["N", 0.1667, 0.8333, 0.0689], ["N", 0.0, 0.0, 0.0689], ["N", 0.1667, 0.3333, 0.0689], ["N", 0.3333, 0.6667, 0.0689], ["N", 0.3333, 0.1667, 0.0689], ["N", 0.5, 0.5, 0.0689], ["N", 0.6667, 0.8333, 0.0689], ["N", 0.5, 0.0, 0.0689], ["N", 0.6667, 0.3333, 0.0689], ["N", 0.8333, 0.6667, 0.0689], ["N", 0.8333, 0.1667, 0.0689], ["Ga", 0.0, 0.5, 0.1106], ["Ga", 0.1667, 0.8333, 0.1106], ["Ga", 0.0, 0.0, 0.1106], ["Ga", 0.1667, 0.3333, 0.1106], ["Ga", 0.3333, 0.6667, 0.1106], ["Ga", 0.3333, 0.1667, 0.1106], ["Ga", 0.5, 0.5, 0.1106], ["Ga", 0.6667, 0.8333, 0.1106], ["Ga", 0.5, 0.0, 0.1106], ["Ga", 0.6667, 0.3333, 0.1106], ["Ga", 0.8333, 0.6667, 0.1106], ["Ga", 0.8333, 0.1667, 0.1106], ["N", 0.1667, 0.6667, 0.1242], ["N", 0.3333, 1.0, 0.1242], ["N", 0.1667, 0.1667, 0.1242], ["N", 0.3333, 0.5, 0.1242], ["N", 0.5, 0.8333, 0.1242], ["N", 0.5, 0.3333, 0.1242], ["N", 0.6667, 0.6667, 0.1242], ["N", 0.8333, 1.0, 0.1242], ["N", 0.6667, 0.1667, 0.1242], ["N", 0.8333, 0.5, 0.1242], ["N", 0.0, 0.8333, 0.1242], ["N", 1.0, 0.3333, 0.1242], ["Ga", 0.1667, 0.6667, 0.1659], ["Ga", 0.3333, 1.0, 0.1659], ["Ga", 0.1667, 0.1667, 0.1659], ["Ga", 0.3333, 0.5, 0.1659], ["Ga", 0.5, 0.8333, 0.1659], ["Ga", 0.5, 0.3333, 0.1659], ["Ga", 0.6667, 0.6667, 0.1659], ["Ga", 0.8333, 1.0, 0.1659], ["Ga", 0.6667, 0.1667, 0.1659], ["Ga", 0.8333, 0.5, 0.1659], ["Ga", 0.0, 0.8333, 0.1659], ["Ga", 1.0, 0.3333, 0.1659], ["N", 0.0, 0.5, 0.1795], ["N", 0.1667, 0.8333, 0.1795], ["N", 0.0, 0.0, 0.1795], ["N", 0.1667, 0.3333, 0.1795], ["N", 0.3333, 0.6667, 0.1795], ["N", 0.3333, 0.1667, 0.1795], ["N", 0.5, 0.5, 0.1795], ["N", 0.6667, 0.8333, 0.1795], ["N", 0.5, 0.0, 0.1795], ["N", 0.6667, 0.3333, 0.1795], ["N", 0.8333, 0.6667, 0.1795], ["N", 0.8333, 0.1667, 0.1795], ["Ga", 0.0, 0.5, 0.2212], ["Ga", 0.1667, 0.8333, 0.2212], ["Ga", 0.0, 0.0, 0.2212], ["Ga", 0.1667, 0.3333, 0.2212], ["Ga", 0.3333, 0.6667, 0.2212], ["Ga", 0.3333, 0.1667, 0.2212], ["Ga", 0.5, 0.5, 0.2212], ["Ga", 0.6667, 0.8333, 0.2212], ["Ga", 0.5, 0.0, 0.2212], ["Ga", 0.6667, 0.3333, 0.2212], ["Ga", 0.8333, 0.6667, 0.2212], ["Ga", 0.8333, 0.1667, 0.2212], ["N", 0.1667, 0.6667, 0.2348], ["N", 0.3333, 1.0, 0.2348], ["N", 0.1667, 0.1667, 0.2348], ["N", 0.3333, 0.5, 0.2348], ["N", 0.5, 0.8333, 0.2348], ["N", 0.5, 0.3333, 0.2348], ["N", 0.6667, 0.6667, 0.2348], ["N", 0.8333, 1.0, 0.2348], ["N", 0.6667, 0.1667, 0.2348], ["N", 0.8333, 0.5, 0.2348], ["N", 0.0, 0.8333, 0.2348], ["N", 1.0, 0.3333, 0.2348], ["H", 0.3333, 1.0, 0.2565], ["H", 0.1667, 0.1667, 0.2565], ["H", 0.3333, 0.5, 0.2565], ["H", 0.5, 0.8333, 0.2565], ["H", 0.6667, 0.6667, 0.2565], ["H", 0.6667, 0.1667, 0.2565], ["H", 0.8333, 0.5, 0.2565], ["H", 0.0, 0.8333, 0.2565], ["H", 1.0, 0.3333, 0.2565], ["O", 0.6021, 0.878, 0.7769], ["O", 0.3124, 0.6787, 0.638], ["O", 0.486, 0.4914, 0.6345], ["O", 0.5145, 0.9752, 0.6405], ["Al", 0.8922, 0.5634, 0.6564], ["O", 0.4828, 0.012, 0.9617], ["N", 0.4722, 0.2943, 0.8015], ["O", 0.8337, 0.2187, 0.7808], ["Al", 0.3117, 0.3093, 0.7951], ["O", 0.4906, 0.286, 0.6888], ["N", 0.7243, 0.9106, 0.8899], ["O", 0.9739, 0.1336, 0.7196], ["O", 0.509, 0.4929, 0.9607], ["Y", 0.9299, 0.6658, 0.7997], ["Al", 0.3614, 0.8398, 0.952], ["Y", 0.6288, 0.0694, 0.8021], ["Y", 0.8465, 0.4152, 0.7271], ["Al", 0.6424, 0.6267, 0.6481], ["Al", 0.5979, 0.7963, 0.8595], ["Al", 0.8376, 0.3332, 0.9438], ["Y", 0.4317, 0.9284, 0.7212], ["N", 0.2859, 0.1116, 0.8494], ["Al", 0.8579, 0.7663, 0.6876], ["Y", 0.0151, 0.1562, 0.6692], ["Y", 0.4802, 0.2454, 0.7538], ["O", 0.5729, 0.1062, 0.7547], ["O", 0.2233, 0.3504, 0.6871], ["N", 0.723, 0.8884, 0.8296], ["Y", 0.5981, 0.5209, 0.8214], ["N", 0.4922, 0.5923, 0.8601], ["Y", 0.7518, 0.0746, 0.7442], ["Y", 0.6561, 0.6532, 0.7384], ["N", 0.1274, 0.1828, 0.8035], ["Al", 0.3535, 0.8417, 0.6575], ["O", 0.8738, 0.931, 0.679], ["Y", 0.1882, 0.5401, 0.9363], ["O", 0.6059, 0.1767, 0.8396], ["O", 0.3592, 0.7821, 0.9166], ["O", 0.8378, 0.1909, 0.963], ["Al", 0.3463, 0.3725, 0.9421], ["O", 0.8277, 0.2385, 0.9105], ["O", 0.8287, 0.1374, 0.6424], ["Al", 0.4353, 0.1492, 0.8275], ["O", 0.1693, 0.4106, 0.8463], ["O", 0.2997, 0.1849, 0.958], ["Al", 0.6681, 0.51, 0.944], ["O", 0.271, 0.0086, 0.7478], ["N", 0.8017, 0.5979, 0.8444], ["N", 0.0967, 0.8969, 0.7972], ["O", 0.6618, 0.7864, 0.6358], ["O", 0.9921, 0.745, 0.6713], ["O", 0.1542, 0.3292, 0.6369], ["O", 0.382, 0.4902, 0.8054], ["Y", 0.3933, 0.6814, 0.7787], ["Y", 0.0935, 0.0529, 0.7641], ["N", 0.6727, 0.3453, 0.9536], ["Al", 0.4736, 0.4801, 0.8924], ["O", 0.6916, 0.8657, 0.9595], ["O", 0.9417, 0.6803, 0.8973], ["O", 0.8084, 0.6538, 0.9617], ["Al", 0.1323, 0.046, 0.8254], ["Al", 0.1225, 0.5824, 0.7515], ["O", 0.1596, 0.4698, 0.7712], ["N", 0.0941, 0.5203, 0.7135], ["N", 0.6614, 0.4469, 0.7357], ["O", 0.4348, 0.5835, 0.7425], ["Al", 0.1568, 0.9149, 0.6621], ["Y", 0.0327, 0.6058, 0.8629], ["O", 0.0036, 0.531, 0.8186], ["Y", 0.1747, 0.512, 0.6671], ["Al", 0.8582, 0.9803, 0.8573], ["O", 0.4398, 0.7982, 0.6858], ["Al", 0.3342, 0.5417, 0.838], ["N", 0.376, 0.6914, 0.9635], ["Al", 0.7823, 0.6313, 0.881], ["Al", 0.1752, 0.9716, 0.8738], ["O", 0.0673, 0.1639, 0.9165], ["Al", 0.2585, 0.9078, 0.7798], ["Y", 0.0241, 0.3372, 0.8076], ["O", 0.8631, 0.963, 0.765], ["O", 0.2176, 0.8588, 0.6336], ["Y", 0.3504, 0.2896, 0.6576], ["N", 0.2211, 0.8293, 0.8651], ["O", 0.6509, 0.0899, 0.6998], ["O", 0.3253, 0.6846, 0.8237], ["O", 0.1708, 0.9738, 0.9123], ["N", 0.2759, 0.9071, 0.6877], ["N", 0.9873, 0.5055, 0.9562], ["N", 0.6735, 0.6246, 0.6861], ["Al", 0.1434, 0.0828, 0.9354], ["O", 0.0806, 0.4963, 0.8949], ["O", 0.0029, 0.5183, 0.638], ["Y", 0.845, 0.0426, 0.933], ["O", 0.894, 0.1605, 0.8541], ["Y", 0.6838, 0.112, 0.8755], ["O", 0.9674, 0.5902, 0.7568], ["O", 0.0033, 0.975, 0.9585], ["O", 0.4103, 0.3149, 0.9114], ["O", 0.4894, 0.0566, 0.8988], ["Y", 0.0573, 0.2995, 0.8833], ["Y", 0.6156, 0.2014, 0.6645], ["N", 0.7843, 0.4243, 0.6811], ["N", 0.9222, 0.8129, 0.7245], ["Y", 0.5431, 0.7193, 0.93], ["O", 0.3553, 0.503, 0.9156], ["O", 0.0135, 0.9673, 0.857], ["N", 0.4882, 0.2217, 0.6287], ["O", 0.2906, 0.2747, 0.7565], ["O", 0.7149, 0.6823, 0.7867], ["O", 0.1515, 0.0697, 0.6553], ["Y", 0.233, 0.4045, 0.7314], ["Al", 0.7419, 0.8567, 0.7922], ["Y", 0.0055, 0.7492, 0.939], ["Y", 0.4732, 0.1715, 0.9325], ["Al", 0.8773, 0.9474, 0.7204], ["Al", 0.3751, 0.8849, 0.8878], ["O", 0.2035, 0.3678, 0.9609], ["O", 0.4866, 0.877, 0.8603], ["Y", 0.6556, 0.9149, 0.6723], ["Y", 0.1056, 0.7871, 0.7214], ["Al", 0.6424, 0.4482, 0.6969], ["N", 0.3947, 0.9747, 0.8075], ["Al", 0.3396, 0.8423, 0.8352], ["N", 0.6496, 0.5774, 0.9088], ["N", 0.2633, 0.7657, 0.7566], ["O", 0.2007, 0.8282, 0.9622], ["O", 0.6936, 0.8783, 0.7196], ["O", 0.7889, 0.6124, 0.6338]]}, "definitions": "The barrier for holes is the channel's valence edge less the insulator's, and that for electrons is the insulator's conduction edge less the channel's. By our own rule, the glass's valence edge passes over one filled level for every 20 anions, which in oxides usually puts it 0.2 to 0.7 eV under the highest, and with nitrogen can put it further. Its conduction edge passes over up to as many empty levels that are spread over fewer than ten atoms.", "run_times": ["r²SCAN and HSE06 on the channel's crystal (4 atoms): 11 s on 16 vCPUs (Intel Xeon).", "melt, quench and vibrations of the glass with PET-MAD, 6 runs (115 atoms): 1,921 to 2,009 s each on 4 vCPUs (AMD EPYC).", "r²SCAN relaxation of the glass in the DFT code, 6 runs (115 atoms): 174 to 1,419 s each on 16 vCPUs (Intel Xeon).", "levels of the glass in the DFT code, once with HSE06 and twice with dielectric-dependent PBE0, 6 runs (115 atoms): 298 to 704 s each on 16 vCPUs (Intel Xeon).", "melt and quench of the insulator on the channel with PET-MAD, 10 runs (296 atoms): 566 to 2,325 s each on 16 vCPUs (AMD EPYC, Intel Xeon).", "r²SCAN relaxation of the stack in the DFT code, 10 runs (386 atoms): 431 to 2,067 s each on 16 vCPUs (Intel Xeon)."]}